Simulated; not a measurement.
{"formula": "Y2MgSe4", "space_group": "Fd-3m", "property": "Seebeck coefficient against doping and temperature", "of": {"carriers": "holes"}, "method": {"name": "Boltzmann equation at a constant relaxation time, on HSE06's bands with spin–orbit coupling, as our own script fitted them to its levels and r²SCAN's", "program": "The DFT code and BoltzTraP2 26.3.1"}, "notes": ["BoltzTraP2 interpolated the bands from 35 k-points that symmetry leaves distinct, and misses further points near the edges by about 1 meV.", "Each mass is that of one parabolic band with as many holes and the same conductivity or Seebeck coefficient.", "While one sign of carrier conducts, the coefficient depends on how the relaxation time changes with energy, and not on its length. The second set of values has scattering in proportion to the density of states, which in doped crystals missed measurements by more, nearly always falling short, and sometimes had the wrong sign.", "The highest power factor is sought among the dopings of 10¹⁷ to 10²¹ per cm³ that give the coefficient the carriers' own sign, and leave the Fermi level within 0.5 eV of the gap.", "Doping only moves the Fermi level in the static crystal's bands, which is crude at 10²¹ per cm³. Phonon drag and polarons are left out, and whether the crystal can be so doped or so heated isn't calculated.", "The remaining notes are on the crystal's structure and ground state.", "The gap in r²SCAN+rVV10 is typically 20 to 30% too narrow, by our tests."], "caution": "Some of these results are doubtful; see the notes after them.", "values": {"net_doping_per_cm3": [1e+18, 1e+19, 1e+20, 1e+21], "seebeck_coefficient_microvolt_per_K": {"300 K": [526, 329, 149, 42], "600 K": [619, 421, 230, 80], "900 K": [674, 476, 281, 111]}, "seebeck_coefficient_with_scattering_by_density_of_states_microvolt_per_K": {"300 K": [471, 277, 106, 6], "600 K": [560, 363, 173, 27], "900 K": [611, 413, 219, 51]}, "conductivity_over_relaxation_time_1e18_per_ohm_m_s": {"300 K": [0.032, 0.32, 3.1, 24], "600 K": [0.029, 0.29, 2.8, 22], "900 K": [0.026, 0.26, 2.5, 20]}, "fermi_level_below_the_valence_band_top_eV": {"300 K": [-0.09, -0.03, 0.05, 0.24], "600 K": [-0.24, -0.12, 0.01, 0.22], "900 K": [-0.42, -0.24, -0.05, 0.2]}, "conductivity_mass_in_electron_masses": {"300 K": [0.88, 0.88, 0.91, 1.2], "600 K": [0.97, 0.97, 1.0, 1.3], "900 K": [1.1, 1.1, 1.1, 1.4]}, "seebeck_mass_in_electron_masses": {"300 K": [1.3, 1.3, 1.3, 1.4], "600 K": [1.3, 1.3, 1.3, 1.4], "900 K": [1.3, 1.3, 1.4, 1.4]}, "highest_power_factor_over_relaxation_time_1e10_W_per_m_K2_s": {"300 K": 6.9, "600 K": 18, "900 K": 28}, "doping_at_that_power_factor_per_cm3": {"300 K": 1e+20, "600 K": 3e+20, "900 K": 5e+20}, "seebeck_coefficient_at_that_power_factor_microvolt_per_K": {"300 K": 138, "600 K": 145, "900 K": 159}, "gap_of_these_bands_eV": 2.02}, "structure": {"origin_choice": 2, "cell": {"a": 11.588}, "sites": [["Y", "16c", 0, 0, 0], ["Mg", "8b", 0.375, 0.375, 0.375], ["Se", "32e", 0.2459, 0.2459, 0.2459]], "relaxed_in": "r²SCAN+rVV10", "starting_structure": "a calculated one from the Materials Project"}, "ground_state": {"method": "r²SCAN+rVV10", "program": "dft", "energy_above_hull_meV_per_atom": 7, "magnetic_order": "none"}, "notes_on_the_results": {"notes": ["The bands are r²SCAN's, corrected by a fit to HSE06's own levels at 33 k-points. Near the edges the fit misses a point that is left out of it by about 1 meV, on average.", "The bands have a gap of 2.02 eV, against a gap of 1.66 eV in r²SCAN with spin–orbit coupling.", "Within 0.3 eV of their top, the valence bands have maxima at Γ (one valley, shared by 2 bands)."], "on_the_method": {"known_error": "In our only tests with gaps over 1 eV in r²SCAN, on three oxides and TiCoSb, whose gaps reach 2.2 eV, it fell short of all 14 measured coefficients, typically by a third."}}, "run_times": {"this_property": ["r²SCAN single point, 2 runs (14 atoms): 11 s (3×3×3 k-mesh) and 12 s (5×5×5 k-mesh) on 4 vCPUs (AMD EPYC).", "r²SCAN single point with band energies, 2 runs (14 atoms, 3×3×3 k-mesh): 8 s (bands at 2 k-points) and 14 s (bands at 22 k-points) on 4 vCPUs (AMD EPYC).", "r²SCAN+SOC single point with band energies, 3 runs (14 atoms, 3×3×3 k-mesh): from 14 s (bands at 10 k-points) to 31 s (bands at 39 k-points) on 16 vCPUs (AMD EPYC), summing to 63 s.", "r²SCAN+SOC single point with band energies (14 atoms, 3×3×3 k-mesh, bands at 3 k-points): 24 s on 4 vCPUs (AMD EPYC).", "Gaussian-process model of a hybrid's correction to the bands, 3 runs: 1 s each on 4 vCPUs (AMD EPYC), summing to 3 s.", "HSE06+SOC single point with band energies, 3 runs (14 atoms, 2×2×2 k-mesh, light settings): from 1.7 min (bands at 9 k-points) to 2.1 min (bands at 12 k-points) on 32 vCPUs (AMD EPYC), summing to 5.7 min.", "BoltzTraP2, band interpolation and Boltzmann transport (14 atoms, 9 bands, 35 irreducible k-points): 4 s on 4 vCPUs (AMD EPYC).", "BoltzTraP2, band interpolation and search for valleys (14 atoms, 9 bands, 35 irreducible k-points): 2 s on 4 vCPUs (AMD EPYC).", "Together these used 3.4 vCPU-hours."]}}